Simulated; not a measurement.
{"formula": "SrLu2F8", "space_group": "C2/m", "property": "band gap", "method": {"name": "HSE06, without phonons or spin–orbit coupling, but for the values that name the coupling", "program": "dft"}, "notes": ["The change that spin–orbit coupling makes to the gap is from HSE06 made self-consistent with it.", "Coordinates of k are in the reciprocal axes of the conventional cell.", "The remaining notes are on the crystal's structure and ground state.", "r²SCAN puts Lu's filled 4f levels above fluorine's 2p band, so a fluoride's gap can be too narrow in r²SCAN. In our tests two Lu fluorides' gaps lay 1.2 to 1.3 eV under those with Y in place of Lu, against 0.2 to 0.3 in HSE06."], "values": {"band_gap_eV": 9.39, "gap_type": "indirect", "valence_top_at": "zone-boundary point k = (0, 1, 0)", "conduction_bottom_at": "Γ", "least_direct_gap_eV": 9.51, "least_direct_gap_at": "Γ", "band_gap_with_spin_orbit_eV": 9.34, "least_direct_gap_with_spin_orbit_eV": 9.48}, "structure": {"cell": {"a": 6.796, "b": 10.099, "c": 4.153, "beta": 101.27}, "sites": [["Sr", "2a", 0, 0, 0], ["Lu", "4h", 0, 0.3224, 0.5], ["F", "4g", 0, 0.2509, 0], ["F", "4i", 0.3833, 0, 0.2103], ["F", "8j", 0.1888, 0.1363, 0.5709]], "relaxed_in": "r²SCAN", "starting_structure": "a calculated one, made by putting other elements into a structure from the Materials Project or the Crystallography Open Database and relaxing it with the learned potential PET-OMat"}, "ground_state": {"method": "r²SCAN", "program": "dft", "energy_above_hull_meV_per_atom": 10, "band_gap_eV": 7.46, "magnetic_order": "none"}, "notes_on_the_results": {"on_the_method": {"known_error": "In our tests on 19 halides to which it gave over 6 eV, HSE06 was 2 eV narrower than the measured gap on average."}}, "run_times": {"this_property": ["HSE06 single point with band energies (11 atoms, 36 k-points, bands at 4 k-points): 11 s on 16 vCPUs (AMD EPYC).", "r²SCAN+SOC single point with band energies (11 atoms, 45 k-points, with a search for the band edges over many further k-points): 13 s on 16 vCPUs (Intel Xeon).", "HSE06+SOC single point with band energies (11 atoms, 36 k-points, bands at 1 k-point): 59 s on 16 vCPUs (AMD EPYC).", "Together these used 22 vCPU-minutes."]}}